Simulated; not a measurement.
{"formula": "CuSbS2", "space_group": "Pnma", "property": "point defect", "of": {"defect": "Sb on Cu's site"}, "method": {"name": "r²SCAN+rVV10 supercell at one k-point, searched from several starting structures in PBEsol, corrected for its size, and set against HSE06's band edges", "program": "VASP 6.6.1, with our DFT code for the band edges and the permittivity, and pydefect 0.10.1 for the correction", "known_error": "This sort of defect wasn't checked systematically, but donors' levels deeper than 0.1 eV were 0.4 eV from measured ones on average, and anion vacancies' 0.6 eV; formation energies were 0.5 eV off for Schottky and Frenkel pairs, nearly all in halides, and a like calculation of neutral oxygen vacancies was 0.8 eV off."}, "notes": ["Charges from +4 to 0 were calculated, in a supercell of 64 atoms whose images lie 9.7 Å apart. There, at one mean-value k-point, away from Γ, VASP relaxed 17 defect structures with PBEsol, and then, with r²SCAN+rVV10, the best at each charge that the defect held. A relaxation stops, often at its first step in the second functional, once it is predicted to gain under 4 meV more in the first or 8 meV in the second, and that gain is counted. One that runs out of steps may have up to 50 meV left. The size correction (after Kumagai and Oba) uses a static permittivity of 15 to 38 by axis.", "Only the nearest neighbours are listed, so longer bonds may be left out.", "The remaining notes are on the crystal's structure and ground state.", "r²SCAN+rVV10 puts Cu's and Ag's filled d levels too high, so such a compound's gap is typically 0.6 to 1.1 eV too narrow, and can close."], "caution": "Some of these results are doubtful; see the notes after them.", "structure": {"cell": {"a": 6.045, "b": 3.772, "c": 14.41}, "sites": [["Cu", "4c", 0.2458, 0.25, 0.1736], ["Sb", "4c", 0.2738, 0.25, 0.9364], ["S", "4c", 0.1216, 0.25, 0.3224], ["S", "4c", 0.378, 0.25, 0.5986]], "relaxed_in": "r²SCAN+rVV10", "starting_structure": "a measured one from the Crystallography Open Database"}, "values": {"host_band_gap_eV": 1.62, "stable_charges": [2, 0], "further_charges_may_be_stable": true, "transition_levels": [{"charges": "+2/0", "above_valence_band_eV": 1.02, "below_conduction_band_eV": 0.6}], "formation_energy_with_fermi_level_at_valence_band_top_eV": {"+2": 0.6, "+1": 1.71, "0": 2.63}, "formation_energy_with_fermi_level_in_mid_gap_eV": 2.22, "growth_for_these_energies": {"favours_the_defect": "most", "chemical_potentials_from_elements_at_0_K_eV": {"Sb": 0.0, "Cu": -0.25}, "in_equilibrium_with": ["elemental Sb", "solid Sb₂S₃ from the Materials Project"]}, "capture_of_a_carrier": {"charge_before": 0, "captures": "hole", "zero_phonon_line_eV": 0.92, "relaxation_energy_eV": 0.2, "mean_phonon_energy_meV": 22, "huang_rhys_factor": 9.1, "classical_barrier_to_nonradiative_capture_eV": 0.67, "emission_peak_if_radiative_eV": 0.73, "emission_width_at_300_K_eV": 0.24}}, "ground_state": {"method": "r²SCAN+rVV10", "program": "our DFT code", "energy_above_hull_meV_per_atom": 2, "magnetic_order": "none"}, "notes_on_the_results": {"notes": ["Aligned by the mean electrostatic potential, HSE06's valence-band top lies 0.56 eV below r²SCAN+rVV10's, and its conduction-band bottom 0.08 eV above r²SCAN+rVV10's, whose gap is 0.98 eV with the supercell's settings. These values leave out spin–orbit coupling, which hardly changes the ground state's gap. Unless it is said below, a deep level stays put while those edges move, so its depth changes by that edge's shift.", "The level (+2/0) takes more than one electron at once, but there the charge +1 lies 0.09 eV higher, so near that a negative U isn't shown.", "At a charge of +2, it has 4 S at 2.57 to 2.61 Å, where Cu had 4 S at 2.27 to 2.30 Å, and lies 0.3 Å off the site. At a charge of 0, it has 4 S at 2.54 to 2.66 Å, where Cu had 4 S at 2.27 to 2.30 Å, and lies 0.4 Å off the site.", "These energies put the crystal 2 meV per atom above its competing phases of other formulas, which is within the functional's error, so it is taken as level with them, which narrows the chemical potentials' range or fixes them.", "At a charge of 0 the defect can capture a hole from the valence-band top, which frees 0.92 eV. The atoms then move, by 4.6 amu^½ Å in mass-weighted distance, and give 0.20 eV to phonons, so the emission peaks at 0.73 eV. Of that relaxation, 0.03 eV is the correction for the cell's size, mostly for the ions' polarisation beyond it. The motion and its forces are only those within the cell. By the forces that set off that motion, the phonons' mean energy is 22 meV, and so the Huang–Rhys factor is 9.1. That makes the band 0.15 eV wide at half its height in the cold, and 0.24 eV at 300 K. The two states' parabolas cross 0.67 eV up, which is the classical barrier to capture without light. Any error in HSE06's gap passes into these energies. This capture is at the level (+1/0), 0.92 eV above the valence-band top and 0.70 eV below the conduction-band bottom. That isn't among the levels above, since the state at a charge of +1 misses being stable by 0.09 eV where it comes nearest. In that state, with one unpaired electron and 41% of the atoms' spin on three Sb and two S, it has 4 S at 2.54 to 2.64 Å, where Cu had 4 S at 2.27 to 2.30 Å, and lies 0.4 Å off the site. Stiff modes rule the phonons' mean energy, so the Huang–Rhys factor is a lower bound. In our tests in GaN, this method's emission peaks were 0.15 to 0.9 eV too low.", "No run was made at a negative charge, since the search stops where PBEsol shows no level of the defect's own for more electrons, so such a state isn't ruled out.", "The remaining notes are on the crystal's structure and ground state.", "Learned potentials relaxed some other structures of this formula and put them higher, and DFT didn't calculate them, so one may still be lower."]}, "run_times": {"this_property": ["Our DFT code, r²SCAN single point, 2 runs (16 atoms): 13 s (30 k-points) and 25 s (120 k-points) on 4 vCPUs (Intel Xeon).", "Our DFT code, r²SCAN single point with band energies (16 atoms, 30 k-points, bands at 56 k-points): 8 s on 16 vCPUs (AMD EPYC).", "Our DFT code, r²SCAN single point with band energies, 5 runs (16 atoms): from 12 s (30 k-points, bands at 15 k-points) to 23 s (30 k-points, bands at 29 k-points) on 4 vCPUs, summing to 89 s.", "Our DFT code, HSE06 single point with band energies (16 atoms, 64 k-points, bands at 4 k-points): 4.4 min on 16 vCPUs (AMD EPYC).", "Our DFT code, r²SCAN DFPT Γ-point phonons, permittivity and Born charges with their ground state (16 atoms, 80 k-points, further k-points of its own for the field's response): 1.9 min on 16 vCPUs (AMD EPYC).", "pydefect, finite-size charge corrections, 15 runs: 2 to 3 s each on 4 vCPUs (AMD EPYC), summing to 40 s.", "Its runs, timed or not, include those on the perfect crystal, and any on an element, but not those behind its hull of competing phases."]}}